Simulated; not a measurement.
{"formula": "Hf2Fe3Pt", "space_group": "P6_3/mmc", "property": "optical response and colour of a metal", "method": {"name": "r²SCAN", "program": "dft", "known_error": "In our tests on 21 metals, its reflectance near 633 nm missed the measured one by 4 percentage points in the median, but by 19 to 28 in copper, TiN and AuAl₂, and in an earlier test by 38 in VN."}, "notes": ["The spectrum is that of independent particles, without local fields or spin–orbit coupling. The free electrons' damping isn't calculated, but taken as 0.1 eV. The transitions between bands are smeared by 0.1 eV, and their lifetimes, which would smooth peaks and dips, are left out.", "A reflectance is a flat surface's at normal incidence, and the colour is that of its mirror reflection in daylight. They and ε are means over polarisations. The film is free-standing and has that mean ε, and the sunlight is AM1.5G. The sphere is far smaller than the wavelength, and a value for a range is a mean over photon energy.", "These are the figures of the magnetic order that is given, and can change much with that order. The plasma energy and colour can be far off if the moments are false.", "The lowest plasmon is taken as the first energy at which ε₁ rises through zero with an ε₂ under 2, or under 5 if that zero is sharp. The strongest peak of energy loss can lie far higher. Over 8 eV ε₁ often grazes zero, so the plasmon can be many eV wide, and another zero could have counted. Its energy hasn't been tested against measurement.", "The remaining notes are on the crystal's structure and ground state.", "r²SCAN puts the magnetic metals Cr, Fe and Co too low in energy beside many of their compounds, so one that has been made can seem unstable, most of all where that element is among its competing phases.", "r²SCAN can give a metal moments that are too large, or that the real one lacks, and can choose the wrong order."], "structure": {"cell": {"a": 5.012, "c": 8.379}, "sites": [["Hf", "4f", "1/3", "2/3", 0.0646], ["Fe", "6h", 0.8255, 0.651, 0.25], ["Pt", "2a", 0, 0, 0]], "relaxed_in": "r²SCAN", "starting_structure": "a calculated one from the Alexandria database"}, "values": {"unscreened_plasma_energy_of_free_electrons_eV": 2.03, "least_unscreened_plasma_energy_over_polarisations_eV": 1.93, "polarisation_of_plasmon_and_onset": "none, as they are those of the mean ε", "lowest_plasmon_eV": 16.82, "interband_onset_eV": null, "reflectance_percent": {"450 nm": 57, "550 nm": 60, "633 nm": 58, "650 nm": 59}, "permittivity_at_633_nm": {"ε1": -0.97, "ε2": 24}, "interband_ε2": {"0.5 eV": 62, "0.75 eV": 59, "1 eV": 56, "1.25 eV": 50, "1.5 eV": 40, "2 eV": 24, "3 eV": 15, "5 eV": 8.4}, "plasmonic_quality_−ε1/ε2_at_633_nm": 0.04, "colour_CIELAB": {"L*": 81, "a*": 0, "b*": 1, "C*": 1}, "sunlight_absorbed_by_an_opaque_piece_percent": 38, "daylight_through_a_10_nm_film_percent": 18, "width_of_hyperbolic_range_eV": 0.0, "absorption_of_a_small_sphere_in_water_um2_per_um3": {"400 to 700 nm": 13, "700 to 1350 nm": 3.4}, "mean_interband_ε2_from_800_to_2500_nm": 53}, "ground_state": {"method": "r²SCAN", "program": "dft", "energy_above_hull_meV_per_atom": 84, "magnetic_order": "antiferromagnetic"}, "notes_on_the_results": {"notes": ["The free electrons' plasma energy is 2.03 eV (2.1 across c and 1.9 along c). The mean ε₁ first rises through zero at 0.13 eV, but with an ε₂ of 263 that is too damped to count as a plasmon. The lowest zero that is sharp, or has little loss, is the plasmon at 16.82 eV.", "The mean ε₂ of the transitions between bands is already over 1 at 0.3 eV, the lowest energy that is looked at, so no onset is given. A clear window, in which it stays under 1 just above the plasmon, is looked for only where the plasmon lies under 5 eV.", "At 633 nm, by axis, ε is −3.8 + 23i across c and 4.7 + 27i along c. Depending on the polarisation, it reflects 59% across c and 56% along c, a contrast of 3 points.", "The absorption of a small sphere of it in water has no strong, clear peak between 0.5 and 5 eV, but rises to 56 μm² per μm³ by 5 eV. The sphere's plasmon needs ε₁ near −3.5 and a small ε₂.", "From 1.83 eV to 2.12 eV, ε₁ is negative for one polarisation and positive for another, and that is the widest of several such stretches. But to count as hyperbolic it has to be larger in size than ε₂ in both, and no such range is 0.05 eV wide. Within that stretch it comes nearest at 1.95 eV, where ε is −4.0 + 23i across c and 4.6 + 26i along c."]}, "run_times": {"this_property": ["r²SCAN single point with independent-particle optics (12 atoms, 600 k-points, 235 bands, k·p interpolation between the k-points, spin-polarised): 2.9 min on 16 vCPUs (Intel Xeon)."]}}